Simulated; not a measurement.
{"formula": "Sr3Al2N4", "space_group": "Pnna", "property": "elastic stiffness", "method": {"name": "r²SCAN, from the stresses under strains of about 1% with the atoms relaxed, at 0 K", "program": "dft", "known_error": "In our tests of r²SCAN on semiconductors and insulators without moments, the bulk modulus was typically 6% from the measured one (167 crystals), and the shear modulus 4%, mostly too high (57)."}, "notes": ["The constants are the independent ones, in Voigt's notation, with x along a and y in the plane of a and b.", "The first three moduli are a polycrystal's, as Hill's means of Reuss's and Voigt's bounds, and they give the sound speeds and the Debye temperature. The hydrostatic bulk modulus is a single crystal's, in the limit of zero pressure. The minimum conductivity is Cahill's estimate of what vibrations alone would carry in the same solid fully disordered, at high temperature, and isn't the crystal's.", "An elastically stable crystal can still have unstable vibrations.", "The remaining notes are on the crystal's structure and ground state.", "The gap in r²SCAN is typically 20 to 30% too narrow, by our tests."], "caution": "The crystal's structure or ground state is in some doubt; see the notes after the results.", "structure": {"cell": {"a": 5.908, "b": 9.981, "c": 9.565}, "sites": [["Sr", "4c", 0.25, 0, 0.0949], ["Sr", "8e", 0.1167, 0.1551, 0.4151], ["Al", "4c", 0.25, 0, 0.77], ["Al", "4d", 0.6697, 0.25, 0.25], ["N", "8e", 0.0205, 0.0973, 0.6703], ["N", "8e", 0.132, 0.646, 0.6283]], "relaxed_in": "r²SCAN", "starting_structure": "a calculated one from the Materials Project"}, "values": {"bulk_modulus_GPa": 93.9, "shear_modulus_GPa": 49.4, "young_modulus_GPa": 126, "poisson_ratio": 0.28, "elastically_stable": true, "elastic_constants_GPa": {"C11": 186, "C12": 53.9, "C13": 69.0, "C22": 210, "C23": 25.6, "C33": 159, "C44": 33.6, "C55": 48.6, "C66": 41.0}, "density_g_per_cm3": 4.39, "hydrostatic_bulk_modulus_GPa": 93.1, "bulk_modulus_bounds_GPa": [93.1, 94.7], "shear_modulus_bounds_GPa": [47.0, 51.8], "universal_anisotropy_index": 0.53, "bulk_over_shear_modulus": 1.9, "young_moduli_along_x_y_z_GPa": [148, 194, 133], "linear_compressibilities_along_x_y_z_per_TPa": [2.65, 3.52, 4.57], "longitudinal_sound_speed_km_per_s": 6.03, "transverse_sound_speed_km_per_s": 3.35, "mean_sound_speed_km_per_s": 3.74, "debye_temperature_K": 444, "minimum_lattice_thermal_conductivity_W_per_m_K": 1.1}, "measured": ["Measured on Sr3Al2N4 (orthorhombic): density 4.38 g/cm³ (single crystal, calculated from lattice parameters)."], "ground_state": {"method": "r²SCAN", "program": "dft", "energy_above_hull_meV_per_atom": 0, "magnetic_order": "none"}, "notes_on_the_results": {"notes": ["The remaining notes are on the crystal's structure and ground state.", "Learned potentials relaxed some other structures of this formula and put them higher, and DFT didn't calculate them, so one may still be lower."]}, "run_times": {"this_property": ["r²SCAN relaxation in a fixed cell for the elastic constants, 7 runs (36 atoms, 45 k-points): from 14 s (2 steps) to 34 s (5 steps) on 16 vCPUs (AMD EPYC), summing to 3.2 min."]}}